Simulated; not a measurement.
{"formula": "C6H8CuIN2", "space_group": "P2_1/c", "property": "relaxed structure and formation energy", "method": {"name": "r²SCAN+rVV10", "program": "dft", "known_error": "On molecular and organic crystals with hydrogen in our tests, none with a Hubbard U, it put 14 formation energies 0.1 eV per atom below their measured enthalpies, and made volumes 5% too small, on average. Its competing phases and elements may have used any of our builds. Put on one zero, their energies agreed within 0.13 meV per atom in nine of ten, but about one magnetic run in fifty ended in another state."}, "notes": ["The values with spin–orbit coupling rest on a further run, with no atom moved. All the others leave it out.", "The hull is built from a list of measured and predicted phases of these elements, in the same method. Most of those were relaxed by a learned potential and then loosely by DFT, which in a few left the potential's cell as it was.", "In our tests the cohesive energies of 22 transition metals missed by 0.4 eV per atom on average, and a compound carries its elements' errors in proportion.", "The formation energy leaves out zero-point energy, which matters with so much hydrogen, and in our tests those of compounds rich in N–H bonds lay 0.06 to 0.19 eV per atom below their measured enthalpies.", "An organic compound can lie far above the hull and still keep, since its bonds change only over high barriers.", "The groups are judged by their atoms' distances, and leave out bonds to metals.", "A label such as N1 counts that element's sites, in the structure's order.", "The formation energy is relative to N₂ molecules, H₂ molecules, fcc Cu, graphite and solid I₂.", "Our list of phases has no other structure of this formula, so none was compared.", "r²SCAN binds monovalent Cu in halides too weakly against divalent Cu and the metal, by 0.3 to 0.5 eV for each Cu atom in our tests against measurement. So it makes the real CuCl, CuBr and CuI unstable, and halides with less Cu too stable.", "r²SCAN+rVV10 puts Cu's and Ag's filled d levels too high, so such a compound's gap is typically 0.6 to 1.1 eV too narrow, and can close."], "structure": {"cell": {"a": 8.268, "b": 13.621, "c": 7.013, "beta": 99.2}, "sites": [["N", "4e", 0.1345, 0.0817, 0.1578], ["N", "4e", 0.2674, 0.5771, 0.3254], ["H", "4e", 0.116, 0.1549, 0.1315], ["H", "4e", 0.1263, 0.0495, 0.025], ["H", "4e", 0.168, 0.6552, 0.5325], ["H", "4e", 0.3082, 0.5114, 0.8102], ["H", "4e", 0.3134, 0.1873, 0.9475], ["H", "4e", 0.304, 0.1082, 0.4024], ["H", "4e", 0.3916, 0.5026, 0.1388], ["H", "4e", 0.4306, 0.7269, 0.6856], ["Cu", "4e", 0.0475, 0.5374, 0.1821], ["C", "4e", 0.2799, 0.6387, 0.477], ["C", "4e", 0.2982, 0.0661, 0.2682], ["C", "4e", 0.4054, 0.5548, 0.2572], ["C", "4e", 0.4306, 0.1569, 0.0129], ["C", "4e", 0.4279, 0.6789, 0.562], ["C", "4e", 0.4414, 0.0934, 0.1703], ["I", "4e", 0.0161, 0.1504, 0.6257]], "relaxed_in": "r²SCAN+rVV10", "before_relaxation": {"source": "a measured one from the Crystallography Open Database", "space_group": "P2_1/c", "cell": {"a": 8.353, "b": 13.827, "c": 7.271, "beta": 98.55}, "sites": [["N", "4e", 0.1515, 0.0961, 0.1567], ["N", "4e", 0.2704, 0.591, 0.3335], ["H", "4e", 0.1238, 0.1671, 0.1364], ["H", "4e", 0.1592, 0.0643, 0.0325], ["H", "4e", 0.1778, 0.6632, 0.5495], ["H", "4e", 0.3092, 0.5108, 0.7841], ["H", "4e", 0.3128, 0.1788, 0.9595], ["H", "4e", 0.3169, 0.1016, 0.4042], ["H", "4e", 0.3775, 0.5198, 0.1269], ["H", "4e", 0.4485, 0.7221, 0.6875], ["Cu", "4e", 0.0415, 0.5482, 0.1926], ["C", "4e", 0.2841, 0.645, 0.4862], ["C", "4e", 0.3075, 0.0675, 0.2679], ["C", "4e", 0.396, 0.5655, 0.2503], ["C", "4e", 0.4326, 0.1535, 0.0198], ["C", "4e", 0.4343, 0.6776, 0.5626], ["C", "4e", 0.4509, 0.0971, 0.179], ["I", "4e", 0.026, 0.1412, 0.6346]]}}, "values": {"formation_energy_eV_per_atom": -0.092, "energy_above_hull_meV_per_atom": 173, "cohesive_energy_eV_per_atom": 4.54, "band_gap_eV": 1.68, "gap_is_direct": false, "least_direct_gap_eV": 1.74, "density_g_per_cm3": 2.54, "volume_Å3_per_atom": 10.83, "magnetic_order": "none", "formation_energy_with_spin_orbit_eV_per_atom": -0.091, "band_gap_with_spin_orbit_eV": 1.65, "least_direct_gap_with_spin_orbit_eV": 1.71, "covalent_groups_of_non_metals_per_formula_unit": {"C6H8N2": 1}, "dimensions_of_bonding": 1, "is_polar": false, "nearest_neighbours_Å": {"N–H": 1.02, "H–C": 1.08, "N–C": 1.34, "C–C": 1.38, "N–Cu": 2.01, "Cu–I": 2.59}, "neighbours": {"N1": "2 H at 1.02 Å (106° apart), 1 C at 1.46 Å and 1 Cu at 2.10 Å (C–N–Cu 111°)", "N2": "2 C at 1.34 Å (117° apart) and 1 Cu at 2.01 Å", "H1": "1 N at 1.02 Å, facing 1 I at 2.78 Å (N–H···I 166°)", "H2": "1 N at 1.02 Å, facing 1 N at 2.61 Å (N–H···N 143°)", "H3, H4, H5, H6, H7 and H8": "1 C at 1.08 to 1.10 Å", "Cu": "2 N at 2.01 and 2.10 Å (109° apart), 2 I at 2.59 and 2.63 Å and 1 Cu at 2.75 Å [CuN₂I₂ tetrahedron, angles 102 to 117°]", "C1 and C3": "1 H at 1.08 Å, 1 N at 1.34 Å and 1 C at 1.38 to 1.39 Å (N–C–C 123 to 124°)", "C2": "2 H at 1.09 and 1.10 Å (106° apart), 1 N at 1.46 Å and 1 C at 1.51 Å (N–C–C 117°)", "C4 and C5": "1 H at 1.08 to 1.09 Å and 2 C at 1.38 to 1.39 Å (C–C–C 119°)", "C6": "3 C (2 at 1.39 and 1 at 1.51 Å)", "I": "2 Cu at 2.59 and 2.63 Å (63° apart)"}, "shortest_distances_of_other_pairs_Å": {"Cu–C": 2.93}, "lowest_mixture_of_other_formulas": [{"formula": "NH4I", "space_group": "P4/nmm", "share_of_atoms": 0.333, "formation_energy_eV_per_atom": -0.499, "structure_is_from": "the Materials Project"}, {"formula": "C", "share_of_atoms": 0.319}, {"formula": "NH3", "space_group": "P2_13", "share_of_atoms": 0.222, "formation_energy_eV_per_atom": -0.365, "structure_is_from": "the Materials Project"}, {"formula": "CH4", "space_group": "I-43m", "share_of_atoms": 0.069, "formation_energy_eV_per_atom": -0.258, "structure_is_from": "the Materials Project"}, {"formula": "Cu", "share_of_atoms": 0.056}], "energy_above_that_mixture_meV_per_atom": 173}, "measured": ["Measured at 298 K: a = 8.353 Å, b = 13.827 Å, c = 7.271 Å and β = 98.55° (Farinella et al., Dalton Transactions, 2016; COD 7040838). The relaxed volume is 6.1% smaller. In the measured cell, the relaxed fractional coordinates put every atom but H within 0.25 Å of its measured place, and every H within 0.34 Å. A measured place of H is often rough, above all where it was found with X-rays, which hardly see H and put it too near the atom that it is bonded to.", "Measured: volume 11.53 Å³/atom (298 K, diffraction).", "Measured: volume 12.03 Å³/atom (293 K, diffraction)."], "notes_on_the_results": {"notes": ["DFT reaches this structure both by itself and after a learned potential has taken the relaxation's first steps. No distortion of lower symmetry was looked for, except any that an order of spins or orbitals brings, so the crystal may be unstable against one.", "Its volume ends 6% smaller than in the measured structure from which it began. The calculation leaves out thermal and zero-point expansion.", "Through its 2 N and 2 I, Cu shares an edge with 1 Cu. That count leaves out C.", "The strongest bonds, judged by their lengths, form chains, and the shortest contact between those is H–H at 2.46 Å. Between atoms other than H it is C–C at 3.38 Å.", "The relaxed crystal is itself among the listed phases, and the Materials Project or the COD lists a sample in its space group.", "No moments survive from a start with parallel spins.", "The band gap is indirect, from the zone-boundary point k = (0.5, 0, 0) to the zone-boundary point k = (0.5, 0.5, −0.5). The least direct gap lies at a point near k = (0.23, 0, 0.09). Here k is in the reciprocal axes of the conventional cell."]}, "run_times": {"relaxation_and_ground_state": ["The learned potential PET-MAD, first guess at the structure, which DFT may not use (72 atoms): 21 s on 4 vCPUs (Intel Xeon).", "r²SCAN+rVV10 single point, 3 runs (72 atoms): from 10 s (8 k-points) to 20 s (12 k-points, spin-polarised) on 16 vCPUs (Intel Xeon), summing to 46 s.", "r²SCAN+rVV10 relaxation, 4 runs (72 atoms): from 14 s (8 k-points, 3 steps) to 27 s (12 k-points, 15 steps) on 16 vCPUs, summing to 87 s.", "r²SCAN+rVV10 single point with band energies, 3 runs (72 atoms, 12 k-points): from 7 s (bands at 10 k-points) to 35 s (bands at 48 k-points) on 16 vCPUs, summing to 74 s.", "r²SCAN+rVV10+SOC single point with band energies (72 atoms, 8 k-points, bands at 13 k-points): 21 s on 16 vCPUs (AMD EPYC).", "Together these used 62 vCPU-minutes."]}}